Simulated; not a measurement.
{"formula": "KI", "space_group": "Fm-3m", "property": "relaxed structure and ground state", "method": {"name": "r²SCAN+rVV10", "program": "dft", "spin_orbit_shift_from": {"band gap": "r²SCAN+rVV10+SOC", "formation energy": "r²SCAN+rVV10+SOC"}, "in_general": "The crystal is relaxed with density functional theory in a plane-wave PAW code, using r²SCAN+rVV10, with spin. That is r²SCAN, a meta-GGA functional, with the nonlocal rVV10 term for dispersion forces. DFT starts from a learned potential's guess (PET-MAD or PET-OMat) where that lies near the starting structure, and from the starting structure too where the guess goes far. A few collinear magnetic orders are tried wherever a moment survives, and the relaxation keeps the starting symmetry unless such an order lowers it. All this is at 0 K, for perfectly ordered crystals, without zero-point energy, spin–orbit coupling or a Hubbard U."}, "structure": {"cell": {"a": 7.006}, "sites": [["K", "4a", 0, 0, 0], ["I", "4b", 0.5, 0.5, 0.5]], "relaxed_in": "r²SCAN+rVV10", "starting_structure": "a measured one from the Crystallography Open Database", "before_relaxation": {"space_group": "Fm-3m", "cell": {"a": 7.049}, "sites": [["K", "4a", 0, 0, 0], ["I", "4b", 0.5, 0.5, 0.5]]}}, "values": {"volume_Å3_per_atom": 42.98, "density_g_per_cm3": 3.21, "formation_energy_eV_per_atom": -1.694, "cohesive_energy_eV_per_atom": 2.88, "band_gap_eV": 4.58, "least_direct_gap_eV": 4.58, "formation_energy_with_spin_orbit_eV_per_atom": -1.679, "band_gap_with_spin_orbit_eV": 4.26, "magnetic_order": "none"}, "measured": ["Measured at an unlisted temperature: a = 7.066 Å (Wyckoff, Crystal Structures, volume 1, 1963; COD 9008654). The relaxed volume is 2.5% smaller.", "The calculation began from the structure of COD 9009735 (the Crystallography Open Database).", "That cell is probably in kX units, and so 0.2% too short, which makes its volume 0.6% too small."], "notes_on_the_results": {"notes": ["Relaxed KI: space group Fm-3m, 2 atoms in the primitive cell, 42.98 Å³ per atom, 3.21 g/cm³", "Neighbours: K has 6 I at 3.50 Å [KI₆ octahedron]. I has 6 K at 3.50 Å.", "Formation energy: −1.694 eV per atom, from bcc K (space group Im-3m) and solid I₂ (space group Cmce).", "Magnetism: no moments survive from a start with parallel spins.", "Band gap (r²SCAN+rVV10): 4.58 eV, direct, at Γ.", "Band gap in r²SCAN+rVV10, with spin–orbit coupling: 4.26 eV, against 4.58 eV without it. With it the gap is direct, or nearly so.", "In r²SCAN+rVV10 the coupling raises the formation energy by 0.015 eV per atom, to −1.679."]}, "run_times": {"this_calculation": ["r²SCAN+rVV10 single point, 2 runs (2 atoms): 3 s (4×4×4 k-mesh) and 8 s (5×5×5 k-mesh, spin-polarised) on 4 vCPUs (Intel Xeon).", "r²SCAN+rVV10 relaxation, 2 runs (2 atoms): 9 s (5×5×5 k-mesh, 5 steps) and 9 s (432 k-points, 2 steps) on 4 vCPUs (Intel Xeon).", "r²SCAN+rVV10 single point with band energies, 2 runs (2 atoms, 5×5×5 k-mesh): 3 s (bands at 47 k-points) and 5 s (bands at 2 k-points) on 4 vCPUs (Intel Xeon).", "r²SCAN+rVV10+SOC single point with band energies, 2 runs (2 atoms, 4×4×4 k-mesh): 8 s (bands at 7 k-points) and 20 s (with a search for the band edges over many further k-points) on 4 vCPUs (Intel Xeon).", "Together these used 4.3 vCPU-minutes."]}}